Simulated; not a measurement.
{"formula": "YRh2Ge", "space_group": "P6_3/mmc", "property": "orbital make-up of the electronic states", "method": {"name": "r²SCAN, with Löwdin's projections of the states", "program": "our DFT code", "known_error": "In our tests on 61 crystals, our DFT code and VASP agreed within 0.05 eV on a centre and 1 point on a share nine times in ten, but another choice of orbitals often changes a share by 10 to 60% of itself, and typically moves a centre by 0.1 eV, or by 0.3 for an early metal's d and 0.7 for a metal's p."}, "notes": ["Our DFT code projects the states on free atoms' orbitals, made orthogonal by Löwdin's method, and our own script averages over energy, so counts and shares are approximate.", "A shell's centre is the mean energy of the middle 80% of its filled states, over all its element's atoms, and its marks are the means around their 10% and 90% points. Its count includes its share of the bonds, so a formally empty shell has one too.", "Energies are from the Fermi level, and states are counted down to −12 eV, or −17 for Y 4d, Ge 4s and Ge 4p. A shell may have gaps between its marks, so its centre is a mean and needn't be a level. Weight in a distant band can pull a mark far out, and the centre too.", "Densities of states are of both spins, and are converged to about 5%, except beside narrow peaks and in dips. Those at the Fermi level are averaged over about 0.1 eV, so beside a steep edge they take in its tail.", "The rest of the states lies in shells that aren't named, such as most elements' outer s, or in no orbital, as between the atoms. Most metals' empty p shells aren't projected on, so their neighbours' counts and shares take in part of that weight.", "The d shell of Y is wide enough to take in part of the neighbours' states, so its weight in the filled states and at the Fermi level can be too high."], "structure": {"cell": {"a": 5.535, "c": 15.506}, "sites": [["Y", "2c", "1/3", "2/3", 0.25], ["Y", "4f", "1/3", "2/3", 0.038], ["Rh", "12k", 0.1676, 0.3352, 0.6283], ["Ge", "2a", 0, 0, 0], ["Ge", "2b", 0, 0, 0.25], ["Ge", "2d", "1/3", "2/3", 0.75]], "relaxed_in": "r²SCAN", "starting_structure": "a calculated one from the Materials Project"}, "values": {"filled_shells": {"Y 4d": {"electrons_per_atom": 2.0, "centre_eV": -2.47, "lower_mark_eV": -5.9, "upper_mark_eV": -0.5}, "Rh 4d": {"electrons_per_atom": 8.4, "centre_eV": -2.64, "lower_mark_eV": -4.7, "upper_mark_eV": -1.0}, "Ge 4s": {"electrons_per_atom": 1.3, "centre_eV": -9.57, "lower_mark_eV": -10.9, "upper_mark_eV": -4.8}, "Ge 4p": {"electrons_per_atom": 2.8, "centre_eV": -3.96, "lower_mark_eV": -5.8, "upper_mark_eV": -0.9}}, "states_at_the_fermi_level_per_eV_per_atom": 0.31, "mean_states_per_eV_per_atom_in_ranges_from_the_fermi_level": {"−1.5 to 0 eV": 0.86, "−0.3 to 0 eV": 0.4, "0 to 0.3 eV": 0.33, "0 to 1.5 eV": 0.53}, "shares_at_the_fermi_level_percent": {"Rh 4d": 47, "Ge 4p": 23, "Y 4d": 19, "Ge 4s": 1, "the rest": 10}, "states_at_the_fermi_level_per_eV_per_atom_of_its_element": {"Y 4d": 0.24, "Rh 4d": 0.29, "Ge 4s": 0.011, "Ge 4p": 0.28}}, "ground_state": {"method": "r²SCAN", "program": "our DFT code", "energy_above_hull_meV_per_atom": 0, "magnetic_order": "none"}, "notes_on_the_results": {"notes": ["Within 1.5 eV of the Fermi level the density of states, per eV and atom and averaged over about 0.1 eV, is highest (1.48) at −1.45 eV. Within 1.5 eV of the Fermi level it is lowest (0.28) at +0.05 eV."]}, "run_times": {"this_property": ["Our DFT code, r²SCAN single point with density of states (24 atoms, 192 k-points, 980-point k-mesh for the density of states): 67 s on 16 vCPUs (Intel Xeon)."]}}